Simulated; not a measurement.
{"series": "On YF₃(010), one Y atom takes one H after another", "what_changes": "their number", "about": "These values are gathered from the members' own records, and the series may have further members that aren't given here. A pair of members is compared in the methods that have both. The methods disagree on it if two put it in opposite orders, each by more than any stated margin, and it's otherwise too close to tell if one is within that margin. Signs are counted likewise. A percentage is null where the mean size is within the margin. Agreement between methods doesn't show that they're right.", "quantities": [{"quantity": "the energy to take up the last ligand from its acid, in eV", "methods_and_checks": ["A model of a step in thermal atomic layer etching. Materials and reagents are varied systematically, so this pair needn't be a known or workable etch. Each value is the energy of its equation's right side less the left, so a large positive one is a very unfavourable step. What isn't in square brackets is a gas. Each gas is the one written molecule, though some would condense or form dimers, as those of Al and Ga do strongly. Plane-wave PAW DFT, with no zero-point terms. Learned potentials proposed the structures, r²SCAN+rVV10 converged them, and any other method is a single point on those. RPBE has no dispersion term, so can put a state that dispersion binds, as it does a large adsorbed molecule, far too high. This sort missed our check against the temperatures at which chlorosilanes and TiCl₄ begin to etch fluoride powders, which tests only an order. Over 17 cases, the energy of an atom's whole removal from one flat face in r²SCAN+rVV10 put 28 of 38 like pairs (74%) in the measured order, where the mark was 75% and chance gives 50%. Those cases rest on seven slabs, and no other ligand or sort of surface was tested. With two or more ligands on the atom, one search alone can miss a far lower form. "], "members": [{"member": "1", "note": "[surface] + H₂ → [Y with 1 H] + HF.", "r²SCAN+rVV10": 2.5, "HSE06-D3(BJ)": 2.26, "rev-vdW-DF2": 2.39, "RPBE": 2.18, "ωB97M-V": 2.4}, {"member": "2", "note": "[Y with 1 H] + H₂ → [Y with 2 H] + HF. With 2 H, a form with a ligand on a neighbouring atom may lie lower. With 2 H, 2 H lie under the surface, and no way there was calculated. So that state's energy isn't that of binding on top.", "r²SCAN+rVV10": 2.46, "HSE06-D3(BJ)": 2.07, "rev-vdW-DF2": 2.22, "RPBE": 1.81, "ωB97M-V": 2.36}, {"member": "3", "note": "[Y with 2 H] + H₂ → [Y with 3 H] + HF. With 2 H, a form with a ligand on a neighbouring atom may lie lower. With 2 H, 2 H lie under the surface, and no way there was calculated. So that state's energy isn't that of binding on top. With 3 H, a form with a ligand on a neighbouring atom may lie lower. With 3 H, 2 H lie under the surface, and no way there was calculated. So that state's energy isn't that of binding on top.", "r²SCAN+rVV10": 2.46, "HSE06-D3(BJ)": 2.22, "rev-vdW-DF2": 2.36, "RPBE": 2.16, "ωB97M-V": 2.36}], "agreement": {"margin": 0.03, "all methods but RPBE": {"on_each_member's_sign": {"agree": 3, "disagree": 0}, "on_each_pair's_order": {"agree": 1, "disagree": 0, "too_close_to_tell": 2}}, "all methods": {"on_each_member's_sign": {"agree": 3, "disagree": 0}, "on_each_pair's_order": {"agree": 1, "disagree": 0, "too_close_to_tell": 2}}, "HSE06-D3(BJ) against r²SCAN+rVV10": {"on_each_member's_sign": {"agree": 3, "disagree": 0}, "on_each_pair's_order": {"agree": 2, "disagree": 0, "too_close_to_tell": 1}, "mean_difference": -0.29, "mean_absolute_difference_as_percent_of_the_mean_size": 11.7, "mean_absolute_difference_in_changes_between_members_as_percent_of_their_mean_size": null}, "rev-vdW-DF2 against r²SCAN+rVV10": {"on_each_member's_sign": {"agree": 3, "disagree": 0}, "on_each_pair's_order": {"agree": 1, "disagree": 0, "too_close_to_tell": 2}, "mean_difference": -0.15, "mean_absolute_difference_as_percent_of_the_mean_size": 6.1, "mean_absolute_difference_in_changes_between_members_as_percent_of_their_mean_size": null}, "ωB97M-V against r²SCAN+rVV10": {"on_each_member's_sign": {"agree": 3, "disagree": 0}, "on_each_pair's_order": {"agree": 2, "disagree": 0, "too_close_to_tell": 1}, "mean_difference": -0.1, "mean_absolute_difference_as_percent_of_the_mean_size": 4.0, "mean_absolute_difference_in_changes_between_members_as_percent_of_their_mean_size": null}, "RPBE against r²SCAN+rVV10": {"on_each_member's_sign": {"agree": 3, "disagree": 0}, "on_each_pair's_order": {"agree": 1, "disagree": 0, "too_close_to_tell": 2}, "mean_difference": -0.423, "mean_absolute_difference_as_percent_of_the_mean_size": 17.1, "mean_absolute_difference_in_changes_between_members_as_percent_of_their_mean_size": null}}}, {"quantity": "the energy for the atom to leave with its ligands, in eV", "methods_and_checks": ["A model of a step in thermal atomic layer etching. Materials and reagents are varied systematically, so this pair needn't be a known or workable etch. Each value is the energy of its equation's right side less the left, so a large positive one is a very unfavourable step. What isn't in square brackets is a gas. Each gas is the one written molecule, though some would condense or form dimers, as those of Al and Ga do strongly. Plane-wave PAW DFT, with no zero-point terms. Learned potentials proposed the structures, r²SCAN+rVV10 converged them, and any other method is a single point on those. RPBE has no dispersion term, so can put a state that dispersion binds, as it does a large adsorbed molecule, far too high. This sort missed our check against the temperatures at which chlorosilanes and TiCl₄ begin to etch fluoride powders, which tests only an order. Over 17 cases, the energy of an atom's whole removal from one flat face in r²SCAN+rVV10 put 28 of 38 like pairs (74%) in the measured order, where the mark was 75% and chance gives 50%. Those cases rest on seven slabs, and no other ligand or sort of surface was tested. With two or more ligands on the atom, one search alone can miss a far lower form. "], "members": [{"member": "1", "note": "[Y with 1 H] → [vacancy] + YHF₂.", "r²SCAN+rVV10": 6.47, "HSE06-D3(BJ)": 5.95, "rev-vdW-DF2": 5.57, "RPBE": 3.61, "ωB97M-V": 6.55}, {"member": "2", "note": "[Y with 2 H] → [vacancy] + YH₂F. With 2 H, a form with a ligand on a neighbouring atom may lie lower. With 2 H, 2 H lie under the surface, and no way there was calculated. So that state's energy isn't that of binding on top.", "r²SCAN+rVV10": 6.5, "HSE06-D3(BJ)": 6.2, "rev-vdW-DF2": 5.82, "RPBE": 4.16, "ωB97M-V": 6.55}, {"member": "3", "note": "[Y with 3 H] → [vacancy] + YH₃. With 3 H, a form with a ligand on a neighbouring atom may lie lower. With 3 H, 2 H lie under the surface, and no way there was calculated. So that state's energy isn't that of binding on top.", "r²SCAN+rVV10": 6.61, "HSE06-D3(BJ)": 6.38, "rev-vdW-DF2": 6.04, "RPBE": 4.47, "ωB97M-V": 6.64}], "agreement": {"margin": 0.03, "all methods but RPBE": {"on_each_member's_sign": {"agree": 3, "disagree": 0}, "on_each_pair's_order": {"agree": 2, "disagree": 0, "too_close_to_tell": 1}}, "all methods": {"on_each_member's_sign": {"agree": 3, "disagree": 0}, "on_each_pair's_order": {"agree": 2, "disagree": 0, "too_close_to_tell": 1}}, "HSE06-D3(BJ) against r²SCAN+rVV10": {"on_each_member's_sign": {"agree": 3, "disagree": 0}, "on_each_pair's_order": {"agree": 2, "disagree": 0, "too_close_to_tell": 1}, "mean_difference": -0.35, "mean_absolute_difference_as_percent_of_the_mean_size": 5.4, "mean_absolute_difference_in_changes_between_members_as_percent_of_their_mean_size": 207.1}, "rev-vdW-DF2 against r²SCAN+rVV10": {"on_each_member's_sign": {"agree": 3, "disagree": 0}, "on_each_pair's_order": {"agree": 2, "disagree": 0, "too_close_to_tell": 1}, "mean_difference": -0.717, "mean_absolute_difference_as_percent_of_the_mean_size": 11.0, "mean_absolute_difference_in_changes_between_members_as_percent_of_their_mean_size": 235.7}, "ωB97M-V against r²SCAN+rVV10": {"on_each_member's_sign": {"agree": 3, "disagree": 0}, "on_each_pair's_order": {"agree": 2, "disagree": 0, "too_close_to_tell": 1}, "mean_difference": 0.0533, "mean_absolute_difference_as_percent_of_the_mean_size": 0.8, "mean_absolute_difference_in_changes_between_members_as_percent_of_their_mean_size": 35.7}, "RPBE against r²SCAN+rVV10": {"on_each_member's_sign": {"agree": 3, "disagree": 0}, "on_each_pair's_order": {"agree": 2, "disagree": 0, "too_close_to_tell": 1}, "mean_difference": -2.45, "mean_absolute_difference_as_percent_of_the_mean_size": 37.5, "mean_absolute_difference_in_changes_between_members_as_percent_of_their_mean_size": 514.3}}}, {"quantity": "the energy of the whole removal from this site, in eV", "methods_and_checks": ["A model of a step in thermal atomic layer etching. Materials and reagents are varied systematically, so this pair needn't be a known or workable etch. Each value is the energy of its equation's right side less the left, so a large positive one is a very unfavourable step. What isn't in square brackets is a gas. Each gas is the one written molecule, though some would condense or form dimers, as those of Al and Ga do strongly. Plane-wave PAW DFT, with no zero-point terms. Learned potentials proposed the structures, r²SCAN+rVV10 converged them, and any other method is a single point on those. RPBE has no dispersion term, so can put a state that dispersion binds, as it does a large adsorbed molecule, far too high. This sort missed our check against the temperatures at which chlorosilanes and TiCl₄ begin to etch fluoride powders, which tests only an order. Over 17 cases, the energy of an atom's whole removal from one flat face in r²SCAN+rVV10 put 28 of 38 like pairs (74%) in the measured order, where the mark was 75% and chance gives 50%. Those cases rest on seven slabs, and no other ligand or sort of surface was tested. With two or more ligands on the atom, one search alone can miss a far lower form. "], "members": [{"member": "1", "note": "[surface] + H₂ → [vacancy] + YHF₂ + HF.", "r²SCAN+rVV10": 8.97, "HSE06-D3(BJ)": 8.21, "rev-vdW-DF2": 7.96, "RPBE": 5.79, "ωB97M-V": 8.94}, {"member": "2", "note": "[surface] + 2 H₂ → [vacancy] + YH₂F + 2 HF.", "r²SCAN+rVV10": 11.45, "HSE06-D3(BJ)": 10.53, "rev-vdW-DF2": 10.43, "RPBE": 8.16, "ωB97M-V": 11.32}, {"member": "3", "note": "[surface] + 3 H₂ → [vacancy] + YH₃ + 3 HF.", "r²SCAN+rVV10": 14.03, "HSE06-D3(BJ)": 12.93, "rev-vdW-DF2": 13.0, "RPBE": 10.62, "ωB97M-V": 13.77}], "agreement": {"margin": 0.03, "all methods but RPBE": {"on_each_member's_sign": {"agree": 3, "disagree": 0}, "on_each_pair's_order": {"agree": 3, "disagree": 0}}, "all methods": {"on_each_member's_sign": {"agree": 3, "disagree": 0}, "on_each_pair's_order": {"agree": 3, "disagree": 0}}, "HSE06-D3(BJ) against r²SCAN+rVV10": {"on_each_member's_sign": {"agree": 3, "disagree": 0}, "on_each_pair's_order": {"agree": 3, "disagree": 0}, "mean_difference": -0.927, "mean_absolute_difference_as_percent_of_the_mean_size": 8.1, "mean_absolute_difference_in_changes_between_members_as_percent_of_their_mean_size": 6.7}, "rev-vdW-DF2 against r²SCAN+rVV10": {"on_each_member's_sign": {"agree": 3, "disagree": 0}, "on_each_pair's_order": {"agree": 3, "disagree": 0}, "mean_difference": -1.02, "mean_absolute_difference_as_percent_of_the_mean_size": 8.9, "mean_absolute_difference_in_changes_between_members_as_percent_of_their_mean_size": 0.4}, "ωB97M-V against r²SCAN+rVV10": {"on_each_member's_sign": {"agree": 3, "disagree": 0}, "on_each_pair's_order": {"agree": 3, "disagree": 0}, "mean_difference": -0.14, "mean_absolute_difference_as_percent_of_the_mean_size": 1.2, "mean_absolute_difference_in_changes_between_members_as_percent_of_their_mean_size": 4.5}, "RPBE against r²SCAN+rVV10": {"on_each_member's_sign": {"agree": 3, "disagree": 0}, "on_each_pair's_order": {"agree": 3, "disagree": 0}, "mean_difference": -3.29, "mean_absolute_difference_as_percent_of_the_mean_size": 28.7, "mean_absolute_difference_in_changes_between_members_as_percent_of_their_mean_size": 4.5}}}, {"quantity": "the energy of the whole removal from the bulk crystal, in eV", "methods_and_checks": ["A model of a step in thermal atomic layer etching. Materials and reagents are varied systematically, so this pair needn't be a known or workable etch. Each value is the energy of its equation's right side less the left, so a large positive one is a very unfavourable step. What isn't in square brackets is a gas. Each gas is the one written molecule, though some would condense or form dimers, as those of Al and Ga do strongly. Plane-wave PAW DFT, with no zero-point terms. Learned potentials proposed the structures, r²SCAN+rVV10 converged them, and any other method is a single point on those. RPBE has no dispersion term, so can put a state that dispersion binds, as it does a large adsorbed molecule, far too high. This sort missed our check against the temperatures at which chlorosilanes and TiCl₄ begin to etch fluoride powders, which tests only an order. Over 17 cases, the energy of an atom's whole removal from one flat face in r²SCAN+rVV10 put 28 of 38 like pairs (74%) in the measured order, where the mark was 75% and chance gives 50%. Those cases rest on seven slabs, and no other ligand or sort of surface was tested. With two or more ligands on the atom, one search alone can miss a far lower form. "], "members": [{"member": "1", "note": "[Y's share of the crystal] + H₂ → YHF₂ + HF.", "r²SCAN+rVV10": 7.22, "HSE06-D3(BJ)": 6.74, "rev-vdW-DF2": 6.48, "RPBE": 4.9, "ωB97M-V": 7.11}, {"member": "2", "note": "[Y's share of the crystal] + 2 H₂ → YH₂F + 2 HF.", "r²SCAN+rVV10": 9.7, "HSE06-D3(BJ)": 9.06, "rev-vdW-DF2": 8.95, "RPBE": 7.27, "ωB97M-V": 9.48}, {"member": "3", "note": "[Y's share of the crystal] + 3 H₂ → YH₃ + 3 HF.", "r²SCAN+rVV10": 12.28, "HSE06-D3(BJ)": 11.45, "rev-vdW-DF2": 11.52, "RPBE": 9.73, "ωB97M-V": 11.93}], "agreement": {"margin": 0.03, "all methods but RPBE": {"on_each_member's_sign": {"agree": 3, "disagree": 0}, "on_each_pair's_order": {"agree": 3, "disagree": 0}}, "all methods": {"on_each_member's_sign": {"agree": 3, "disagree": 0}, "on_each_pair's_order": {"agree": 3, "disagree": 0}}, "HSE06-D3(BJ) against r²SCAN+rVV10": {"on_each_member's_sign": {"agree": 3, "disagree": 0}, "on_each_pair's_order": {"agree": 3, "disagree": 0}, "mean_difference": -0.65, "mean_absolute_difference_as_percent_of_the_mean_size": 6.7, "mean_absolute_difference_in_changes_between_members_as_percent_of_their_mean_size": 6.9}, "rev-vdW-DF2 against r²SCAN+rVV10": {"on_each_member's_sign": {"agree": 3, "disagree": 0}, "on_each_pair's_order": {"agree": 3, "disagree": 0}, "mean_difference": -0.75, "mean_absolute_difference_as_percent_of_the_mean_size": 7.7, "mean_absolute_difference_in_changes_between_members_as_percent_of_their_mean_size": 0.4}, "ωB97M-V against r²SCAN+rVV10": {"on_each_member's_sign": {"agree": 3, "disagree": 0}, "on_each_pair's_order": {"agree": 3, "disagree": 0}, "mean_difference": -0.227, "mean_absolute_difference_as_percent_of_the_mean_size": 2.3, "mean_absolute_difference_in_changes_between_members_as_percent_of_their_mean_size": 4.7}, "RPBE against r²SCAN+rVV10": {"on_each_member's_sign": {"agree": 3, "disagree": 0}, "on_each_pair's_order": {"agree": 3, "disagree": 0}, "mean_difference": -2.43, "mean_absolute_difference_as_percent_of_the_mean_size": 25.0, "mean_absolute_difference_in_changes_between_members_as_percent_of_their_mean_size": 4.5}}}, {"quantity": "the energy to take up the last ligand from another reagent, in eV", "methods_and_checks": ["A model of a step in thermal atomic layer etching. Materials and reagents are varied systematically, so this pair needn't be a known or workable etch. Each value is the energy of its equation's right side less the left, so a large positive one is a very unfavourable step. What isn't in square brackets is a gas. Each gas is the one written molecule, though some would condense or form dimers, as those of Al and Ga do strongly. Plane-wave PAW DFT, with no zero-point terms. Learned potentials proposed the structures, r²SCAN+rVV10 converged them, and any other method is a single point on those. RPBE has no dispersion term, so can put a state that dispersion binds, as it does a large adsorbed molecule, far too high. This sort missed our check against the temperatures at which chlorosilanes and TiCl₄ begin to etch fluoride powders, which tests only an order. Over 17 cases, the energy of an atom's whole removal from one flat face in r²SCAN+rVV10 put 28 of 38 like pairs (74%) in the measured order, where the mark was 75% and chance gives 50%. Those cases rest on seven slabs, and no other ligand or sort of surface was tested. With two or more ligands on the atom, one search alone can miss a far lower form. "], "members": [{"member": "1", "note": "[surface] + SiH₄ → [Y with 1 H] + SiH₃F.", "r²SCAN+rVV10": 1.34, "HSE06-D3(BJ)": 1.26, "rev-vdW-DF2": 1.29, "RPBE": 1.21, "ωB97M-V": 1.3}, {"member": "2", "note": "[Y with 1 H] + SiH₄ → [Y with 2 H] + SiH₃F. With 2 H, a form with a ligand on a neighbouring atom may lie lower. With 2 H, 2 H lie under the surface, and no way there was calculated. So that state's energy isn't that of binding on top.", "r²SCAN+rVV10": 1.3, "HSE06-D3(BJ)": 1.07, "rev-vdW-DF2": 1.12, "RPBE": 0.84, "ωB97M-V": 1.26}, {"member": "3", "note": "[Y with 2 H] + SiH₄ → [Y with 3 H] + SiH₃F. With 2 H, a form with a ligand on a neighbouring atom may lie lower. With 2 H, 2 H lie under the surface, and no way there was calculated. So that state's energy isn't that of binding on top. With 3 H, a form with a ligand on a neighbouring atom may lie lower. With 3 H, 2 H lie under the surface, and no way there was calculated. So that state's energy isn't that of binding on top.", "r²SCAN+rVV10": 1.31, "HSE06-D3(BJ)": 1.22, "rev-vdW-DF2": 1.26, "RPBE": 1.18, "ωB97M-V": 1.26}], "agreement": {"margin": 0.03, "all methods but RPBE": {"on_each_member's_sign": {"agree": 3, "disagree": 0}, "on_each_pair's_order": {"agree": 1, "disagree": 0, "too_close_to_tell": 2}}, "all methods": {"on_each_member's_sign": {"agree": 3, "disagree": 0}, "on_each_pair's_order": {"agree": 1, "disagree": 0, "too_close_to_tell": 2}}, "HSE06-D3(BJ) against r²SCAN+rVV10": {"on_each_member's_sign": {"agree": 3, "disagree": 0}, "on_each_pair's_order": {"agree": 1, "disagree": 0, "too_close_to_tell": 2}, "mean_difference": -0.133, "mean_absolute_difference_as_percent_of_the_mean_size": 10.1, "mean_absolute_difference_in_changes_between_members_as_percent_of_their_mean_size": null}, "rev-vdW-DF2 against r²SCAN+rVV10": {"on_each_member's_sign": {"agree": 3, "disagree": 0}, "on_each_pair's_order": {"agree": 1, "disagree": 0, "too_close_to_tell": 2}, "mean_difference": -0.0933, "mean_absolute_difference_as_percent_of_the_mean_size": 7.1, "mean_absolute_difference_in_changes_between_members_as_percent_of_their_mean_size": null}, "ωB97M-V against r²SCAN+rVV10": {"on_each_member's_sign": {"agree": 3, "disagree": 0}, "on_each_pair's_order": {"agree": 1, "disagree": 0, "too_close_to_tell": 2}, "mean_difference": -0.0433, "mean_absolute_difference_as_percent_of_the_mean_size": 3.3, "mean_absolute_difference_in_changes_between_members_as_percent_of_their_mean_size": null}, "RPBE against r²SCAN+rVV10": {"on_each_member's_sign": {"agree": 3, "disagree": 0}, "on_each_pair's_order": {"agree": 1, "disagree": 0, "too_close_to_tell": 2}, "mean_difference": -0.24, "mean_absolute_difference_as_percent_of_the_mean_size": 18.2, "mean_absolute_difference_in_changes_between_members_as_percent_of_their_mean_size": null}}}, {"quantity": "the energy of the whole removal from this site by that reagent, in eV", "methods_and_checks": ["A model of a step in thermal atomic layer etching. Materials and reagents are varied systematically, so this pair needn't be a known or workable etch. Each value is the energy of its equation's right side less the left, so a large positive one is a very unfavourable step. What isn't in square brackets is a gas. Each gas is the one written molecule, though some would condense or form dimers, as those of Al and Ga do strongly. Plane-wave PAW DFT, with no zero-point terms. Learned potentials proposed the structures, r²SCAN+rVV10 converged them, and any other method is a single point on those. RPBE has no dispersion term, so can put a state that dispersion binds, as it does a large adsorbed molecule, far too high. This sort missed our check against the temperatures at which chlorosilanes and TiCl₄ begin to etch fluoride powders, which tests only an order. Over 17 cases, the energy of an atom's whole removal from one flat face in r²SCAN+rVV10 put 28 of 38 like pairs (74%) in the measured order, where the mark was 75% and chance gives 50%. Those cases rest on seven slabs, and no other ligand or sort of surface was tested. With two or more ligands on the atom, one search alone can miss a far lower form. "], "members": [{"member": "1", "note": "[surface] + SiH₄ → [vacancy] + YHF₂ + SiH₃F.", "r²SCAN+rVV10": 7.81, "HSE06-D3(BJ)": 7.21, "rev-vdW-DF2": 6.86, "RPBE": 4.82, "ωB97M-V": 7.84}, {"member": "2", "note": "[surface] + 2 SiH₄ → [vacancy] + YH₂F + 2 SiH₃F.", "r²SCAN+rVV10": 9.14, "HSE06-D3(BJ)": 8.53, "rev-vdW-DF2": 8.23, "RPBE": 6.22, "ωB97M-V": 9.11}, {"member": "3", "note": "[surface] + 3 SiH₄ → [vacancy] + YH₃ + 3 SiH₃F.", "r²SCAN+rVV10": 10.56, "HSE06-D3(BJ)": 9.93, "rev-vdW-DF2": 9.7, "RPBE": 7.7, "ωB97M-V": 10.46}], "agreement": {"margin": 0.03, "all methods but RPBE": {"on_each_member's_sign": {"agree": 3, "disagree": 0}, "on_each_pair's_order": {"agree": 3, "disagree": 0}}, "all methods": {"on_each_member's_sign": {"agree": 3, "disagree": 0}, "on_each_pair's_order": {"agree": 3, "disagree": 0}}, "HSE06-D3(BJ) against r²SCAN+rVV10": {"on_each_member's_sign": {"agree": 3, "disagree": 0}, "on_each_pair's_order": {"agree": 3, "disagree": 0}, "mean_difference": -0.613, "mean_absolute_difference_as_percent_of_the_mean_size": 6.7, "mean_absolute_difference_in_changes_between_members_as_percent_of_their_mean_size": 1.1}, "rev-vdW-DF2 against r²SCAN+rVV10": {"on_each_member's_sign": {"agree": 3, "disagree": 0}, "on_each_pair's_order": {"agree": 3, "disagree": 0}, "mean_difference": -0.907, "mean_absolute_difference_as_percent_of_the_mean_size": 9.9, "mean_absolute_difference_in_changes_between_members_as_percent_of_their_mean_size": 3.3}, "ωB97M-V against r²SCAN+rVV10": {"on_each_member's_sign": {"agree": 3, "disagree": 0}, "on_each_pair's_order": {"agree": 3, "disagree": 0}, "mean_difference": -0.0333, "mean_absolute_difference_as_percent_of_the_mean_size": 0.6, "mean_absolute_difference_in_changes_between_members_as_percent_of_their_mean_size": 4.7}, "RPBE against r²SCAN+rVV10": {"on_each_member's_sign": {"agree": 3, "disagree": 0}, "on_each_pair's_order": {"agree": 3, "disagree": 0}, "mean_difference": -2.92, "mean_absolute_difference_as_percent_of_the_mean_size": 31.9, "mean_absolute_difference_in_changes_between_members_as_percent_of_their_mean_size": 4.7}}}]}